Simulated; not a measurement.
{"formula": "AgInS2", "space_group": "Pmn2_1", "property": "orbital make-up of the electronic states", "method": {"name": "r²SCAN+rVV10, with Löwdin's projections of the states", "program": "our DFT code", "known_error": "In our tests on 61 crystals, our DFT code and VASP agreed within 0.05 eV on a centre and 1 point on a share nine times in ten, but another choice of orbitals often changes a share by 10 to 60% of itself, and typically moves a centre by 0.1 eV, or by 0.3 for an early metal's d and 0.7 for a metal's p."}, "notes": ["Our DFT code projects the states on free atoms' orbitals, made orthogonal by Löwdin's method, and our own script averages over energy, so counts and shares are approximate.", "A shell's centre is the mean energy of the middle 80% of its filled states, over all its element's atoms, and its marks are the means around their 10% and 90% points. Its count includes its share of the bonds, so a formally empty shell has one too.", "Energies are from the Fermi level, and states are counted down to −12 eV, or −17 for In 5s, In 5p and S 3p. A shell may have gaps between its marks, so its centre is a mean and needn't be a level. Weight in a distant band can pull a mark far out, and the centre too.", "Densities of states are of both spins, and are converged to about 5%, except beside narrow peaks and in dips. Those at the Fermi level are averaged over about 0.1 eV, so beside a steep edge they take in its tail.", "The rest of the states lies in shells that aren't named, such as most elements' outer s, or in no orbital, as between the atoms. Most metals' empty p shells aren't projected on, so their neighbours' counts and shares take in part of that weight.", "These states are calculated without spin–orbit coupling, which would split In 5p.", "The remaining notes are on the crystal's structure and ground state.", "r²SCAN+rVV10 puts Cu's and Ag's filled d levels too high, so such a compound's gap is typically 0.6 to 1.1 eV too narrow, and can close."], "structure": {"cell": {"a": 4.116, "b": 8.256, "c": 5.773}, "sites": [["Ag", "2a", 0, 0.1149, 0], ["In", "2a", 0, 0.637, 0.0241], ["S", "2a", 0, 0.3791, 0.2643], ["S", "2a", 0, 0.8731, 0.2579]], "relaxed_in": "r²SCAN+rVV10", "starting_structure": "a calculated one from the Alexandria database"}, "values": {"filled_shells": {"Ag 4d": {"electrons_per_atom": 9.8, "centre_eV": -3.62, "lower_mark_eV": -5.0, "upper_mark_eV": -1.7}, "In 5s": {"electrons_per_atom": 1.0, "centre_eV": -7.63, "lower_mark_eV": -14.1, "upper_mark_eV": -4.0}, "In 5p": {"electrons_per_atom": 1.5, "centre_eV": null, "lower_mark_eV": null, "upper_mark_eV": -2.5}, "S 3p": {"electrons_per_atom": 4.7, "centre_eV": -3.95, "lower_mark_eV": -6.3, "upper_mark_eV": -1.3}}, "states_at_the_fermi_level_per_eV_per_atom": 0.033, "mean_states_per_eV_per_atom_in_ranges_from_the_fermi_level": {"−1.5 to 0 eV": 0.41, "−0.3 to 0 eV": 0.07, "0 to 0.3 eV": 0.019, "0 to 1.5 eV": 0.15}, "shares_at_the_fermi_level_percent": {"S 3p": 60, "Ag 4d": 28, "In 5s": 4, "In 5p": 2, "the rest": 6}, "states_at_the_fermi_level_per_eV_per_atom_of_its_element": {"Ag 4d": 0.036, "In 5s": 0.005, "In 5p": 0.003, "S 3p": 0.039}}, "ground_state": {"method": "r²SCAN+rVV10", "program": "our DFT code", "energy_above_hull_meV_per_atom": 84, "magnetic_order": "none"}, "notes_on_the_results": {"notes": ["Part of In 5p lies far down, among the s bands, which pull its lower mark down to −14.2 eV, and can pull its centre too, which comes out at −6.94 eV, so neither is given as a value.", "Within 1.5 eV of the Fermi level the density of states, per eV and atom and averaged over about 0.1 eV, is highest (1.04) at −1.30 eV. It stays above half of that from −1.68 to −0.98 eV, which reaches beyond those 1.5 eV. Within 1.5 eV of the Fermi level it is lowest (0.017) at +0.10 eV.", "The remaining notes are on the crystal's structure and ground state.", "The crystal lies 84 meV per atom above another structure of this formula, a measured one (COD 1509402) in space group I-42d."]}, "run_times": {"this_property": ["Our DFT code, r²SCAN+rVV10 single point with density of states (8 atoms, 270 k-points, 1,536-point k-mesh for the density of states): 36 s on 16 vCPUs (AMD EPYC)."]}}